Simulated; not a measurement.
{"formula": "HfNiPdPt", "space_group": "Pmmm", "property": "plasma frequency and Fermi velocity", "method": {"name": "r²SCAN", "program": "The DFT code and BoltzTraP2 26.3.1", "known_error": "In our tests on 28 metals, its plasma frequencies missed the measured ones by 13% in the median and were mostly too high, most of all in the magnets Fe and FeSn, at 1.7 and 2.6 times the measured."}, "notes": ["BoltzTraP2 interpolated the bands from 559 irreducible k-points. The sums over the Fermi surface are at 300 K, without spin–orbit coupling. The plasma frequency is Drude's, unscreened. All electrons are taken to have one mean free path λ, which isn't calculated. Correlations that make electrons heavier are left out."], "values": {"plasma_frequency_eV": 2.53, "rms_fermi_velocity_1e5_m_per_s": 5.88, "resistivity_times_mean_free_path_1e-16_ohm_m2": 54.8, "lowest_plasma_frequency_eV": 2.43, "highest_plasma_frequency_eV": 2.6, "resistivity_times_mean_free_path_along_best_axis_1e-16_ohm_m2": 51.1, "resistivity_times_mean_free_path_along_worst_axis_1e-16_ohm_m2": 61.7}, "structure": {"cell": {"a": 3.883, "b": 3.91, "c": 3.928}, "sites": [["Hf", "1a", 0, 0, 0], ["Ni", "1g", 0, 0.5, 0.5], ["Pd", "1d", 0.5, 0, 0.5], ["Pt", "1f", 0.5, 0.5, 0]], "relaxed_in": "r²SCAN", "starting_structure": "a calculated one from the Alexandria database"}, "ground_state": {"method": "r²SCAN", "program": "dft", "energy_above_hull_meV_per_atom": 28, "magnetic_order": "none"}, "notes_on_the_results": {"notes": ["The plasma frequency is 2.60 eV along a, 2.57 along b and 2.43 along c, with a root mean square of 2.53. On their own k-mesh, these sums have 0.11 states per eV and atom at the Fermi level.", "The resistivity times λ is 51.1 × 10⁻¹⁶ Ω m² along a, 52.7 along b and 61.7 along c, with a harmonic mean of 54.8."]}, "run_times": {"this_property": ["r²SCAN single point with band energies, 3 runs (4 atoms, 686 k-points): from 16 s (bands at 320 k-points) to 18 s (bands at 219 k-points) on 4 vCPUs (AMD EPYC), summing to 51 s.", "BoltzTraP2, band interpolation and Boltzmann transport, 2 runs (4 atoms, 3 bands): 9 s (219 irreducible k-points) and 9 s (559 irreducible k-points) on 4 vCPUs (Intel Xeon).", "Together these used 4.6 vCPU-minutes."]}}